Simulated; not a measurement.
{"formula": "Ca3P2", "space_group": "C2/m", "property": "infrared spectrum", "method": {"name": "r²SCAN+rVV10, from the harmonic vibrations at Γ and the Born charges, with the response to a field in r²SCAN", "program": "dft", "known_error": "In our tests of r²SCAN on 200 measured infrared and Raman lines of 41 crystals, half of the frequencies were within 1.6% and nine in ten within 7%, soft ones worst, but no intensity was compared with a measurement."}, "notes": ["By symmetry, the optical modes are 14Ag + 7Bg, seen in Raman spectra alone; and 7Au + 14Bu, seen in infrared spectra alone.", "Only a few kinds of bond are examined in naming a mode's motion, so it may also stretch others.", "The lines are at their harmonic, transverse frequencies. Stability away from Γ wasn't calculated. Intensities are areas, averaged over directions and for a mole of the formula as it's written. A relative one has the largest as 100, and is null where symmetry forbids the line. Brackets give the direction of the field that is absorbed. Only the main shares of the kinetic energy are given.", "The remaining notes are on the crystal's structure and ground state.", "The gap in r²SCAN+rVV10 is typically 20 to 30% too narrow, by our tests."], "caution": "Some of these results are doubtful; see the notes after them.", "structure": {"cell": {"a": 16.991, "b": 4.459, "c": 10.763, "beta": 98.31}, "sites": [["Ca", "2a", 0, 0, 0], ["Ca", "4i", 0.0278, 0, 0.6596], ["Ca", "4i", 0.2945, 0, 0.3728], ["Ca", "4i", 0.3265, 0, 0.0271], ["Ca", "4i", 0.3705, 0, 0.712], ["P", "4i", 0.1395, 0, 0.4831], ["P", "4i", 0.182, 0, 0.1369], ["P", "4i", 0.4666, 0, 0.186]], "relaxed_in": "r²SCAN+rVV10", "starting_structure": "a calculated one from the Open Quantum Materials Database"}, "values": {"infrared_active_lines": 21, "strongest_line_cm-1": 260, "its_intensity_km_per_mol": 487, "total_intensity_km_per_mol": 2603, "highest_polar_longitudinal_frequency_cm-1": 366, "lines": [{"frequency_cm-1": 57, "symmetry": "Bu (⊥ b)", "relative_intensity": 16, "raman_active": false, "kinetic_energy": "Ca 70%, P 30%"}, {"frequency_cm-1": 86, "symmetry": "Bg", "relative_intensity": null, "raman_active": true, "kinetic_energy": "Ca 67%, P 33%"}, {"frequency_cm-1": 88, "symmetry": "Au (∥ b)", "relative_intensity": 1, "raman_active": false, "kinetic_energy": "Ca 70%, P 30%"}, {"frequency_cm-1": 93, "symmetry": "Bu (⊥ b)", "relative_intensity": 3, "raman_active": false, "kinetic_energy": "Ca 75%, P 25%"}, {"frequency_cm-1": 94, "symmetry": "Ag", "relative_intensity": null, "raman_active": true, "kinetic_energy": "Ca 78%, P 22%"}, {"frequency_cm-1": 113, "symmetry": "Ag", "relative_intensity": null, "raman_active": true, "kinetic_energy": "Ca 85%, P 15%"}, {"frequency_cm-1": 122, "symmetry": "Ag", "relative_intensity": null, "raman_active": true, "kinetic_energy": "Ca 52%, P 48%"}, {"frequency_cm-1": 125, "symmetry": "Au (∥ b)", "relative_intensity": 0, "raman_active": false, "kinetic_energy": "Ca 62%, P 38%"}, {"frequency_cm-1": 129, "symmetry": "Bg", "relative_intensity": null, "raman_active": true, "kinetic_energy": "Ca 64%, P 36%"}, {"frequency_cm-1": 137, "symmetry": "Bu (⊥ b)", "relative_intensity": 15, "raman_active": false, "kinetic_energy": "Ca 91%"}, {"frequency_cm-1": 139, "symmetry": "Ag", "relative_intensity": null, "raman_active": true, "kinetic_energy": "Ca 65%, P 35%"}, {"frequency_cm-1": 140, "symmetry": "Bg", "relative_intensity": null, "raman_active": true, "kinetic_energy": "Ca 59%, P 41%"}, {"frequency_cm-1": 145, "symmetry": "Au (∥ b)", "relative_intensity": 5, "raman_active": false, "kinetic_energy": "Ca 90%"}, {"frequency_cm-1": 149, "symmetry": "Bu (⊥ b)", "relative_intensity": 10, "raman_active": false, "kinetic_energy": "Ca 75%, P 25%"}, {"frequency_cm-1": 165, "symmetry": "Ag", "relative_intensity": null, "raman_active": true, "kinetic_energy": "Ca 66%, P 34%"}, {"frequency_cm-1": 166, "symmetry": "Bu (⊥ b)", "relative_intensity": 17, "raman_active": false, "kinetic_energy": "Ca 69%, P 31%"}, {"frequency_cm-1": 168, "symmetry": "Au (∥ b)", "relative_intensity": 12, "raman_active": false, "kinetic_energy": "Ca 96%"}, {"frequency_cm-1": 169, "symmetry": "Bg", "relative_intensity": null, "raman_active": true, "kinetic_energy": "Ca 90%"}, {"frequency_cm-1": 175, "symmetry": "Bu (⊥ b)", "relative_intensity": 4, "raman_active": false, "kinetic_energy": "Ca 80%, P 20%"}, {"frequency_cm-1": 180, "symmetry": "Ag", "relative_intensity": null, "raman_active": true, "kinetic_energy": "Ca 79%, P 21%"}, {"frequency_cm-1": 202, "symmetry": "Ag", "relative_intensity": null, "raman_active": true, "kinetic_energy": "Ca 75%, P 25%"}, {"frequency_cm-1": 206, "symmetry": "Bu (⊥ b)", "relative_intensity": 23, "raman_active": false, "kinetic_energy": "Ca 55%, P 45%"}, {"frequency_cm-1": 216, "symmetry": "Bu (⊥ b)", "relative_intensity": 43, "raman_active": false, "kinetic_energy": "P 53%, Ca 47%"}, {"frequency_cm-1": 220, "symmetry": "Ag", "relative_intensity": null, "raman_active": true, "kinetic_energy": "Ca 61%, P 39%"}, {"frequency_cm-1": 224, "symmetry": "Bu (⊥ b)", "relative_intensity": 32, "raman_active": false, "kinetic_energy": "Ca 55%, P 45%"}, {"frequency_cm-1": 228, "symmetry": "Ag", "relative_intensity": null, "raman_active": true, "kinetic_energy": "P 52%, Ca 48%", "motion": "stretches Ca–P"}, {"frequency_cm-1": 237, "symmetry": "Bu (⊥ b)", "relative_intensity": 11, "raman_active": false, "kinetic_energy": "Ca 78%, P 22%"}, {"frequency_cm-1": 242, "symmetry": "Ag", "relative_intensity": null, "raman_active": true, "kinetic_energy": "P 63%, Ca 37%", "motion": "stretches Ca–P"}, {"frequency_cm-1": 246, "symmetry": "Bg", "relative_intensity": null, "raman_active": true, "kinetic_energy": "P 59%, Ca 41%", "motion": "stretches Ca–P"}, {"frequency_cm-1": 248, "symmetry": "Au (∥ b)", "relative_intensity": 13, "raman_active": false, "kinetic_energy": "P 60%, Ca 40%", "motion": "stretches Ca–P"}, {"frequency_cm-1": 252, "symmetry": "Bu (⊥ b)", "relative_intensity": 95, "raman_active": false, "kinetic_energy": "P 60%, Ca 40%", "motion": "stretches Ca–P"}, {"frequency_cm-1": 253, "symmetry": "Ag", "relative_intensity": null, "raman_active": true, "kinetic_energy": "P 69%, Ca 31%"}, {"frequency_cm-1": 260, "symmetry": "Au (∥ b)", "relative_intensity": 100, "raman_active": false, "kinetic_energy": "P 67%, Ca 33%", "motion": "stretches Ca–P"}, {"frequency_cm-1": 261, "symmetry": "Bu (⊥ b)", "relative_intensity": 34, "raman_active": false, "kinetic_energy": "Ca 69%, P 31%", "motion": "stretches Ca–P"}, {"frequency_cm-1": 263, "symmetry": "Bg", "relative_intensity": null, "raman_active": true, "kinetic_energy": "P 60%, Ca 40%", "motion": "stretches Ca–P"}, {"frequency_cm-1": 270, "symmetry": "Ag", "relative_intensity": null, "raman_active": true, "kinetic_energy": "P 59%, Ca 41%", "motion": "stretches Ca–P"}, {"frequency_cm-1": 275, "symmetry": "Bg", "relative_intensity": null, "raman_active": true, "kinetic_energy": "P 60%, Ca 40%", "motion": "stretches Ca–P"}, {"frequency_cm-1": 278, "symmetry": "Au (∥ b)", "relative_intensity": 46, "raman_active": false, "kinetic_energy": "P 57%, Ca 43%", "motion": "stretches Ca–P"}, {"frequency_cm-1": 295, "symmetry": "Ag", "relative_intensity": null, "raman_active": true, "kinetic_energy": "P 52%, Ca 48%", "motion": "stretches Ca–P"}, {"frequency_cm-1": 300, "symmetry": "Bu (⊥ b)", "relative_intensity": 21, "raman_active": false, "kinetic_energy": "P 67%, Ca 33%", "motion": "stretches Ca–P"}, {"frequency_cm-1": 332, "symmetry": "Bu (⊥ b)", "relative_intensity": 34, "raman_active": false, "kinetic_energy": "P 70%, Ca 30%", "motion": "stretches Ca–P"}, {"frequency_cm-1": 342, "symmetry": "Ag", "relative_intensity": null, "raman_active": true, "kinetic_energy": "P 66%, Ca 34%", "motion": "stretches Ca–P"}]}, "ground_state": {"method": "r²SCAN+rVV10", "program": "dft", "energy_above_hull_meV_per_atom": 0, "magnetic_order": "none"}, "notes_on_the_results": {"notes": ["The second strongest line, at 252 cm⁻¹, is 95% as strong as the strongest, so a small error could make them change places.", "The Born charges, as means over directions and each element's atoms, are 2.00 for Ca and −3.00 for P. A line's dipole needn't follow from the mean Born charges, since their principal values run from 1.58 to 2.47 for Ca."]}, "run_times": {"this_property": ["r²SCAN+rVV10 finite-difference Γ-point phonons with their ground state (15 atoms, 48 k-points): 2.1 min on 16 vCPUs (AMD EPYC).", "r²SCAN DFPT permittivity and Born charges with their ground state (15 atoms, 48 k-points, further k-points of its own for the field's response): 29 s on 16 vCPUs (AMD EPYC).", "Together these used 42 vCPU-minutes."]}}